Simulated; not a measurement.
{"material": "amorphous Zn₇₈In₂₂ oxide", "nominal_atomic_percent": {"In": 10.43, "O": 52.61, "Zn": 36.97}, "how_its_cells_were_made": "The learned potential PET-MAD-S 1.6 cooled 6 melts of about 97 atoms (starting temperature 2900 to 3300 K) at 66 to 190 K/ps, with its pressure corrected to DFT's, to 45% of their starting temperature, and then to 300 K in a few ps. VASP, in r²SCAN+rVV10 without spin, then relaxed each glass's atoms and volume at 0 K. Springs kept the hot anions from pairing. So fast a quench leaves more disorder than a real glass has, and the composition may really crystallise or unmix.", "cell": "Number 4 of 6. One cell's values scatter about the glass's.", "atoms_in_the_cell": {"In": 10, "O": 51, "Zn": 36}, "structure": {"method": "A learned potential's quench, last relaxed in r²SCAN+rVV10 by our DFT code.", "cubic_cell_side_angstrom": 10.704, "positions_angstrom": {"In": [[1.57, 8.71, 5.63], [10.0, 5.87, 4.63], [0.56, 4.3, 7.36], [6.07, 7.1, 9.14], [3.7, 8.63, 3.13], [0.39, 8.17, 2.29], [8.07, 1.44, 5.41], [9.81, 3.09, 1.22], [4.7, 4.97, 2.35], [8.75, 8.26, 10.22]], "O": [[4.05, 6.37, 9.53], [7.68, 9.75, 9.09], [1.31, 2.46, 7.86], [6.69, 0.75, 0.91], [1.28, 2.1, 2.59], [1.24, 0.08, 10.16], [3.4, 6.11, 6.24], [9.43, 9.31, 1.24], [6.79, 5.75, 2.57], [8.16, 10.55, 3.99], [9.65, 1.68, 10.09], [0.92, 4.64, 5.32], [2.87, 2.11, 10.5], [6.26, 7.6, 5.11], [6.12, 0.19, 5.82], [4.99, 4.74, 4.44], [0.36, 9.64, 3.9], [3.64, 9.22, 5.17], [9.3, 4.2, 8.08], [4.29, 3.53, 7.84], [8.69, 0.93, 7.29], [0.02, 7.31, 6.02], [6.88, 2.27, 9.18], [2.75, 1.47, 5.26], [4.93, 3.86, 0.64], [8.18, 5.61, 5.66], [5.53, 8.44, 7.67], [2.9, 10.32, 2.25], [5.77, 9.26, 2.69], [6.7, 7.99, 0.21], [9.89, 4.47, 2.96], [9.4, 6.33, 0.22], [2.69, 4.55, 2.75], [0.75, 10.26, 6.82], [9.53, 1.22, 1.98], [6.52, 5.08, 8.74], [2.61, 8.51, 7.74], [4.3, 0.67, 7.88], [8.27, 6.97, 8.42], [8.43, 9.06, 6.25], [0.98, 5.91, 8.58], [6.83, 2.94, 6.19], [4.04, 9.4, 10.46], [1.43, 7.41, 0.68], [8.06, 3.98, 0.6], [9.41, 7.35, 3.29], [10.21, 1.97, 5.0], [1.97, 7.46, 3.8], [10.33, 8.75, 8.92], [0.73, 3.89, 0.17], [4.31, 7.04, 1.89]], "Zn": [[6.52, 9.48, 4.5], [0.6, 5.84, 10.59], [10.33, 0.11, 0.46], [7.53, 4.46, 7.12], [7.72, 0.68, 9.94], [6.91, 9.94, 7.35], [4.77, 4.46, 9.51], [2.76, 6.59, 8.06], [10.24, 7.14, 7.87], [4.16, 0.34, 5.9], [0.9, 2.09, 9.79], [6.64, 5.73, 4.5], [8.36, 5.12, 9.67], [3.31, 7.52, 0.26], [7.7, 7.33, 6.54], [6.3, 7.5, 2.05], [2.33, 3.32, 1.29], [5.69, 9.8, 0.69], [10.57, 0.73, 3.5], [2.93, 0.24, 0.42], [1.0, 1.34, 6.2], [4.12, 9.55, 8.51], [8.59, 5.63, 1.88], [9.31, 8.94, 4.56], [2.53, 5.65, 4.4], [5.78, 2.05, 7.61], [3.18, 2.1, 8.55], [4.57, 7.68, 6.09], [9.61, 9.98, 7.55], [6.51, 2.8, 0.36], [2.59, 0.98, 3.48], [0.6, 3.34, 3.89], [1.35, 9.6, 8.69], [4.42, 4.36, 6.16], [8.81, 2.39, 8.47], [8.01, 10.7, 2.1]]}}, "density": {"method": "The volume that VASP's r²SCAN+rVV10 gave after the learned potential's quench.", "known_error": "It was 4% from the measured density (root mean square) in 45 oxide glasses and dense films.", "g_per_cm3": 5.85}, "thermal_conductivity": {"method": "Calculated by the harmonic theory of Allen and Feldman, in r²SCAN+rVV10 without spin, by our plane-wave PAW DFT code. That relaxed the cell's atoms again at its volume, to 0.003 eV/Å, and found its force constants by perturbation theory, at 500 eV and Γ. They were interpolated to 4×4×4 wavevectors, with the long-ranged forces of the Born charges. A mode's diffusivity sums its couplings to the others by the heat flux, and we gave that sum's delta function a Gaussian's standard deviation of 0.94 meV, which is four spacings of the lower half of the modes. The modes have Bose–Einstein statistics, and the structure is frozen at every temperature. Anharmonicity, the long free paths of sound waves, any electrons' heat and a film's interfaces are left out.", "known_error": "It usually reads low, and it failed its check on films. For about 55 bulk oxide glasses at room temperature, it gave a median 0.8 of the measured value, and 0.65 to 1.1 for eight in ten. About a quarter of those were measured as diffusivities, which we multiplied by our own heat capacities. For 19 oxide and nitride films the median was 0.8 too, but that range was 0.5 to 1.6, and it predicted the changes between one laboratory's films no better than assuming none. In–Zn and In–Ga–Zn oxides read 0.45 to 0.75, and no oxide of Hf or Zr could be checked. Other temperatures are nearly unchecked, and the cold values can be much lower still, as Si₃N₄'s was at 100 K.", "at_300_k_w_per_m_k": 0.753, "along_x_y_and_z_at_300_k_w_per_m_k": [0.748, 0.713, 0.798], "by_temperature_w_per_m_k": {"100 K": 0.46, "150 K": 0.582, "200 K": 0.663, "250 K": 0.717, "300 K": 0.753, "400 K": 0.796, "500 K": 0.819, "600 K": 0.832}}, "dielectric_response": {"method": "Perturbation theory in r²SCAN+rVV10 by our DFT code, on a shifted 2×2×2 mesh, with the ions' part from the harmonic modes at Γ. One soft mode can dominate that part in a cell.", "known_error": "These weren't themselves checked against measurements. In 356 oxide cells both constants were a median 2% above those of a method in VASP, whose static constant erred by about 25% against measured oxides. That one was 1.6 to 1.8 times too high for five of nine films with much La or Zr, and only 0.4 to 0.6 of the four highest measured constants, those of Nb₂O₅, SrTa₂O₆, LaLuO₃ and a bismuth borate.", "electronic_dielectric_constant": 4.46, "static_dielectric_constant": 25.6, "mean_born_charges_e": {"In": 3.13, "O": -2.09, "Zn": 2.09}}, "notes_on_the_results": {"remarks": ["1 of the 6 melts showed Bragg peaks at first, and ended amorphous only when cooled again, faster."]}, "run_times": ["r²SCAN+rVV10 relaxation, perturbation theory with a field and Allen–Feldman sums in our DFT code (97 atoms): 747 s on 16 vCPUs (AMD EPYC)."]}